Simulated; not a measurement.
{"formula": "PdAuF5", "space_group": "P-1", "property": "electric field gradients and quadrupole couplings", "method": {"name": "r²SCAN", "program": "dft", "known_error": "These runs use the DFT code's usual PAW data, as the ground state did."}, "notes": ["The gradients are for atoms at rest. Vzz is the tensor's principal value of largest size. A coupling is the size of eQVzz/h, for the isotope's tabulated quadrupole moment Q (Stone, IAEA, INDC(NDS)-0833, 2021). A site's number counts its element's sites in the structure's order.", "Spin–orbit coupling is left out, which can move the gradients at and beside Au. In our tests it moved some heavy elements' by next to nothing, and Bi's in Bi₂Se₃ by over half.", "The gradients are those of the magnetic state, whose order, uneven filling of the orbitals or slight distortion can give a site a gradient or an asymmetry that the structure's symmetry forbids. Where it makes a site's atoms differ, the largest is given. An NQR line leaves out the hyperfine field of that order, which would split it.", "The remaining notes are on the crystal's structure and ground state.", "r²SCAN can choose the wrong magnetic order, or give one to a crystal that really has none."], "caution": "The crystal's structure or ground state is in some doubt; see the notes after the results.", "values": {"sites": {"Pd": {"Vzz_1e21_V_per_m2": null}, "Au": {"Vzz_1e21_V_per_m2": -17.6, "asymmetry": 0.1, "Vzz_axis": "at 88° to its shortest bond (to F)", "isotope": "197Au", "quadrupole_coupling_size_MHz": 233, "highest_NQR_line_MHz": 117}, "F1": {"Vzz_1e21_V_per_m2": 19.5, "asymmetry": 0.1}, "F2": {"Vzz_1e21_V_per_m2": 23.1, "asymmetry": 0.31}, "F3": {"Vzz_1e21_V_per_m2": 21.1, "asymmetry": 0.36}}}, "structure": {"cell": {"a": 4.147, "b": 5.016, "c": 5.571, "alpha": 91.38, "beta": 101.3, "gamma": 110.84}, "sites": [["Pd", "1a", 0, 0, 0], ["Au", "1g", 0, 0.5, 0.5], ["F", "1d", 0.5, 0, 0], ["F", "2i", 0.1455, 0.3907, 0.8242], ["F", "2i", 0.2005, 0.249, 0.3603]], "relaxed_in": "r²SCAN", "starting_structure": "a calculated one, made by putting other elements into a structure from the Materials Project or the Crystallography Open Database and relaxing it with the learned potential PET-OMat"}, "ground_state": {"method": "r²SCAN", "program": "dft", "energy_above_hull_meV_per_atom": null, "magnetic_order": "antiferromagnetic"}, "notes_on_the_results": {"notes": ["In 10²¹ V/m², Vzz comes out as −11.6 (asymmetry 0.22) at Pd. That isn't given as a value, since it's what is left of large parts that cancel, on which our codes have disagreed.", "By Löwdin's projections in the DFT code, Au's d orbitals hold 8.86 electrons, and dxy + dx²−y² − (dxz + dyz)/2 − dz² is −0.85, with z along the axis of Vzz. These counts move charge from anions to cations, so they compare only between sites with like neighbours, and to about 0.03 electron. A positive imbalance makes Vzz more positive, but uneven p orbitals, which aren't counted, often outweigh it.", "The gradient at Au is less sure than the known error says. Those of linear gold(I) were 11 to 38% too small, and those of square-planar gold(III) up to 1.9 mm/s off, most of all where the measured one is near zero.", "The remaining notes are on the crystal's structure and ground state.", "Without a U, the gap in r²SCAN of a compound with moments on an open d shell can be several times too narrow.", "We don't give the energy above the hull, which is in doubt."]}, "run_times": {"this_property": ["r²SCAN single point with electric field gradients (14 atoms, 192 k-points, spin-polarised): 40 s on 16 vCPUs (Intel Xeon).", "r²SCAN single point (14 atoms, 192 k-points, spin-polarised): 30 s on 16 vCPUs (AMD EPYC).", "Together these used 19 vCPU-minutes."]}}